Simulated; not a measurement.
{"formula": "C14H28N2O6", "space_group": "P-1", "property": "orbital make-up of the electronic states", "method": {"name": "r²SCAN+rVV10, with Löwdin's projections of the states", "program": "our DFT code", "known_error": "In our tests on 61 crystals, our DFT code and VASP agreed within 0.05 eV on a centre and 1 point on a share nine times in ten, but another choice of orbitals often changes a share by 10 to 60% of itself, and typically moves a centre by 0.1 eV, or by 0.3 for an early metal's d and 0.7 for a metal's p."}, "notes": ["Our DFT code projects the states on free atoms' orbitals, made orthogonal by Löwdin's method, and our own script averages over energy, so counts and shares are approximate.", "A shell's centre is the mean energy of the middle 80% of its filled states, over all its element's atoms, and its marks are the means around their 10% and 90% points. Its count includes its share of the bonds, so a formally empty shell has one too.", "Energies are from the valence-band top, and states are counted down to −12 eV. A shell may have gaps between its marks, so its centre is a mean and needn't be a level. Weight in a distant band can pull a mark far out, and the centre too.", "The shares of the highest filled and the lowest empty state are means over any states that are degenerate with them. Those within 0.3 eV can differ, since a flatter band nearby can outweigh that state.", "The rest of the states lies in shells that aren't named, such as most elements' outer s, or in no orbital, as between the atoms.", "The remaining notes are on the crystal's structure and ground state.", "In a crystal of molecules, the gap in r²SCAN+rVV10 was typically 35 to 45% narrower than by G₀W₀ in our tests."], "caution": "Some of these results are doubtful; see the notes after them.", "structure": {"cell": {"a": 5.74, "b": 7.407, "c": 9.586, "alpha": 79.56, "beta": 77.72, "gamma": 81.35}, "sites": [["C", "2i", 0.0134, 0.2623, 0.428], ["C", "2i", 0.0942, 0.0554, 0.4497], ["C", "2i", 0.2013, 0.3763, 0.3298], ["C", "2i", 0.2036, 0.1718, 1.0054], ["C", "2i", 0.2782, 0.0797, 0.777], ["C", "2i", 0.3373, 0.3389, 0.9463], ["C", "2i", 0.4172, 0.2425, 0.7093], ["H", "2i", 0.0253, 0.6875, 0.4674], ["H", "2i", 0.0105, 0.2072, 1.0051], ["H", "2i", 0.0885, 0.1177, 0.7678], ["H", "2i", 0.1351, 0.0081, 0.3444], ["H", "2i", 0.1545, 0.7094, 0.6127], ["H", "2i", 0.1441, 0.4411, 0.7786], ["H", "2i", 0.2289, 0.1205, 0.1158], ["H", "2i", 0.2628, 0.0284, 0.4899], ["H", "2i", 0.2602, 0.4529, 1.006], ["H", "2i", 0.352, 0.9601, 0.7231], ["H", "2i", 0.4007, 0.2876, 0.5964], ["H", "2i", 0.3932, 0.7914, 0.2849], ["H", "2i", 0.4271, 0.5103, 0.7468], ["H", "2i", 0.4734, 0.6955, 0.047], ["O", "2i", 0.133, 0.5194, 0.2476], ["O", "2i", 0.2952, 0.0246, 0.9248], ["O", "2i", 0.4182, 0.3244, 0.3382], ["N", "2i", 0.3239, 0.3982, 0.7915]], "relaxed_in": "r²SCAN+rVV10", "starting_structure": "a measured one from the Crystallography Open Database"}, "values": {"filled_shells": {"C 2p": {"electrons_per_atom": 2.8, "centre_eV": -4.95, "lower_mark_eV": -8.4, "upper_mark_eV": -2.2}, "H 1s": {"electrons_per_atom": 0.7, "centre_eV": -5.21, "lower_mark_eV": -9.8, "upper_mark_eV": -2.1}, "O 2p": {"electrons_per_atom": 4.7, "centre_eV": -2.82, "lower_mark_eV": -7.0, "upper_mark_eV": -0.3}, "N 2p": {"electrons_per_atom": 3.6, "centre_eV": -6.64, "lower_mark_eV": -10.3, "upper_mark_eV": -2.5}}, "shares_within_0.3_eV_of_the_valence_band_top_percent": {"O 2p": 75, "C 2p": 13, "N 2p": 5, "H 1s": 4, "the rest": 2}, "shares_within_0.3_eV_of_the_conduction_band_bottom_percent": {"C 2p": 44, "O 2p": 26, "H 1s": 15, "the rest": 15}, "shares_of_the_highest_filled_state_percent": {"O 2p": 77, "C 2p": 11, "N 2p": 5, "H 1s": 5, "the rest": 2}, "shares_of_the_lowest_empty_state_percent": {"C 2p": 42, "O 2p": 24, "H 1s": 18, "the rest": 15}}, "ground_state": {"method": "r²SCAN+rVV10", "program": "our DFT code", "energy_above_hull_meV_per_atom": 130, "magnetic_order": "none"}, "notes_on_the_results": {"notes": ["What a shell has below the lowest energy that is counted, as in the 2s bands of N, O and F, is left out, so its count can be short. That limit may run through a band here, so the marks and centres of N 2p may depend on it."]}, "run_times": {"this_property": ["Our DFT code, r²SCAN+rVV10 single point with density of states (50 atoms, 60 k-points, 480-point k-mesh for the density of states): 73 s on 16 vCPUs (AMD EPYC)."]}}